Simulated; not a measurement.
{"formula": "Ag2CdO4", "space_group": "I4_1/amd", "property": "orbital make-up of the electronic states", "method": {"name": "r²SCAN, with Löwdin's projections of the states", "program": "our DFT code", "known_error": "In our tests on 61 crystals, our DFT code and VASP agreed within 0.05 eV on a centre and 1 point on a share nine times in ten, but another choice of orbitals often changes a share by 10 to 60% of itself, and typically moves a centre by 0.1 eV, or by 0.3 for an early metal's d and 0.7 for a metal's p."}, "notes": ["Our DFT code projects the states on free atoms' orbitals, made orthogonal by Löwdin's method, and our own script averages over energy, so counts and shares are approximate.", "A shell's centre is the mean energy of the middle 80% of its filled states, over all its element's atoms, and its marks are the means around their 10% and 90% points. Its count includes its share of the bonds, so a formally empty shell has one too.", "What a shell has below the lowest energy that is counted, as in the 2s bands of N, O and F, is left out, so its count can be short.", "In our tests against measurement (in arXiv:1505.05245 and arXiv:2007.11150), r²SCAN put the d states of Zn and Cd 1.6 to 3.2 eV too high.", "Energies are from the valence-band top, and states are counted down to −12 eV, or −17 for Cd 4d. A shell may have gaps between its marks, so its centre is a mean and needn't be a level. Weight in a distant band can pull a mark far out, and the centre too.", "The shares of the highest filled and the lowest empty state are means over any states that are degenerate with them. Those within 0.3 eV can differ, since a flatter band nearby can outweigh that state.", "The rest of the states lies in shells that aren't named, such as most elements' outer s, or in no orbital, as between the atoms. Most metals' empty p shells aren't projected on, so their neighbours' counts and shares take in part of that weight.", "The remaining notes are on the crystal's structure and ground state.", "The gap of an oxide of Zn, Cd, In or tetravalent Sn in r²SCAN is often half the real one."], "structure": {"origin_choice": 2, "cell": {"a": 5.91, "c": 11.531}, "sites": [["Ag", "8c", 0, 0, 0], ["Cd", "4b", 0, 0.25, 0.375], ["O", "16h", 0, 0.02, 0.7554]], "relaxed_in": "r²SCAN", "starting_structure": "a calculated one from the Materials Project"}, "values": {"filled_shells": {"Ag 4d": {"electrons_per_atom": 9.0, "centre_eV": -3.95, "lower_mark_eV": -6.0, "upper_mark_eV": -1.3}, "Cd 4d": {"electrons_per_atom": 9.9, "centre_eV": -6.82, "lower_mark_eV": -7.2, "upper_mark_eV": -4.9}, "O 2p": {"electrons_per_atom": 5.0, "centre_eV": -2.63, "lower_mark_eV": -6.1, "upper_mark_eV": -0.5}}, "shares_within_0.3_eV_of_the_valence_band_top_percent": {"O 2p": 72, "Ag 4d": 24, "Cd 4d": 2, "the rest": 3}, "shares_within_0.3_eV_of_the_conduction_band_bottom_percent": {"O 2p": 52, "Ag 4d": 36, "Cd 4d": 1, "the rest": 11}, "shares_of_the_highest_filled_state_percent": {"O 2p": 70, "Ag 4d": 26, "Cd 4d": 2, "the rest": 3}, "shares_of_the_lowest_empty_state_percent": {"O 2p": 50, "Ag 4d": 35, "Cd 4d": 1, "the rest": 14}}, "ground_state": {"method": "r²SCAN", "program": "our DFT code", "energy_above_hull_meV_per_atom": 117, "magnetic_order": "none"}, "notes_on_the_results": {"notes": ["The remaining notes are on the crystal's structure and ground state.", "The crystal lies 117 meV per atom above another structure of this formula, one built by analogy with a form of Cu₂CdO₄, in space group I4_1/a."]}, "run_times": {"this_property": ["Our DFT code, r²SCAN single point with density of states (14 atoms, 6×6×6 k-mesh, 11×11×11 k-mesh for the density of states): 15 s on 16 vCPUs (AMD EPYC)."]}}